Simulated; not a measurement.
{"formula": "Mg3TeO6", "space_group": "R3", "property": "point defect", "of": {"defect": "Al on Mg's site", "site": ["Mg", "3a", 0, 0, 0]}, "method": {"name": "r²SCAN supercell at one k-point, searched from several starting structures in PBEsol, corrected for its size, and set against HSE06's band edges", "program": "VASP 6.6.1, with our DFT code for the band edges and the permittivity, and pydefect 0.10.1 for the correction"}, "notes": ["The remaining notes are on the crystal's structure and ground state.", "The gap in r²SCAN is typically 20 to 30% too narrow, by our tests."], "caution": "Some of these results are doubtful; see the notes after them.", "structure": {"cell": {"a": 5.146, "c": 13.839}, "sites": [["Mg", "3a", 0, 0, 0], ["Mg", "3a", 0, 0, 0.2104], ["Mg", "3a", 0, 0, 0.4938], ["Te", "3a", 0, 0, 0.6991], ["O", "9b", 0.0352, 0.6983, 0.7698], ["O", "9b", 0.0451, 0.372, 0.2761]], "relaxed_in": "r²SCAN", "starting_structure": "a calculated one from the Open Quantum Materials Database"}, "values": {"host_band_gap_eV": 5.04, "stable_charges": [1, 0], "further_charges_may_be_stable": true, "transition_levels": [{"charges": "+1/0", "above_valence_band_eV": null, "below_conduction_band_eV": null}], "formation_energy_with_fermi_level_at_valence_band_top_eV": {"+1": -2.51, "0": null, "-1": 6.34}, "formation_energy_with_fermi_level_in_mid_gap_eV": 0.01, "growth_for_these_energies": {"favours_the_defect": "most", "chemical_potentials_from_elements_at_0_K_eV": {"Al": -6.29, "Mg": -4.81}, "in_equilibrium_with": ["solid MgAl₂O₄ from the Materials Project", "solid Al₂TeO₆ (structure by analogy)", "solid Mg₂Te₃O₈ from the Materials Project"]}, "unpaired_electrons": {"+1": 0, "0": 1}}, "ground_state": {"method": "r²SCAN", "program": "our DFT code", "energy_above_hull_meV_per_atom": 10, "magnetic_order": "none"}, "notes_on_the_results": {"notes": ["Charges from +1 to −1 were calculated, in a supercell of 80 atoms whose images lie 10.3 Å apart. There, at one mean-value k-point, away from Γ, VASP relaxed 13 defect structures with PBEsol, and then, with r²SCAN, the best at each charge that the defect held. A relaxation stops, often at its first step in the second functional, once it is predicted to gain under 4 meV more in the first or 8 meV in the second, and that gain is counted. One that runs out of steps may have up to 50 meV left. The size correction (after Kumagai and Oba) uses a static permittivity of 8.3 to 10.4 by axis. Of three sites it is on the one that is lowest at a charge of +1, by 0.43 and 0.46 eV in PBEsol. Its other charges were started only there, and on another site its levels may differ.", "Aligned by the mean electrostatic potential, HSE06's valence-band top lies 0.87 eV below r²SCAN's, and its conduction-band bottom 0.28 eV above r²SCAN's, whose gap is 3.89 eV with the supercell's settings. These values leave out spin–orbit coupling, which hardly changes the ground state's gap. Unless it is said below, a deep level stays put while those edges move, so its depth changes by that edge's shift.", "It isn't known whether the defect can turn negative.", "At a charge of +1, it has 6 O at 1.90 to 2.01 Å, where Mg had 6 O at 2.02 to 2.16 Å. At a charge of 0 the defect has the localised electron. 26% of its orbital is on one Te, with 61% in all on five O nearby. The Te's 6 bonds to O, of 1.91 to 1.98 Å, lengthen by between 0.05 and 0.20 Å.", "The following capture's numbers are only for information, and aren't settled, since the energy of one of its two charges isn't. At a charge of 0 the defect can capture a hole from the valence-band top, which frees 3.62 eV. The atoms then move, by 2.0 amu^½ Å in mass-weighted distance, and give 1.61 eV to phonons, so the emission peaks at 2.01 eV. Of that relaxation, 0.38 eV is the correction for the cell's size, mostly for the ions' polarisation beyond it. The motion and its forces are only those within the cell. By the forces that set off that motion, the phonons' mean energy is 63 meV, and so the Huang–Rhys factor is 25. That makes the band 0.75 eV wide at half its height in the cold, and 0.82 eV at 300 K. The two states' parabolas cross 0.63 eV up, which is the classical barrier to capture without light. Any error in HSE06's gap passes into these energies.", "At a charge of 0 the electron is loosely trapped. In our tests such ones came out up to 1.1 eV deeper than in HSE06, so that charge's energy and levels aren't settled.", "These numbers aren't settled, and are only for information. With the Fermi level at the valence-band top, the formation energy came out at 1.11 eV at a charge of 0. A localised carrier's energy is from an orbital of the distorted cell without it, and moves with its band edge from r²SCAN to HSE06. Counted from the valence-band top, the runs put the level (+1/0) at 3.62 eV.", "O₂ is taken as no richer than at 1000 K and 1 bar, and all else is at 0 K. With the Fermi level less than 2.51 eV above the valence-band top its energy is below zero, so it would form until it had pushed the Fermi level back.", "Only the nearest neighbours are listed, so longer bonds may be left out. HSE06 often makes so wide a gap too narrow, by a few tenths of an eV or, in the widest, by over 2 eV, so levels may lie further from one edge or both than is given, and one just inside the true gap may be missed. The edges' error also passes into the formation energies of charged states, and of those with a shallow or localised carrier.", "The remaining notes are on the crystal's structure and ground state.", "The crystal lies 10 meV per atom above another structure of this formula, one from the Materials Project in space group R-3."], "on_the_method": {"known_error": "Twenty donors' levels were 0.15 eV from measured ones on average, but the seven deeper than 0.1 eV were 0.4 off and the worst 1.4; formation energies were 0.5 eV off for Schottky and Frenkel pairs, nearly all in halides, and a like calculation of neutral oxygen vacancies was 0.8 eV off."}}, "run_times": {"this_property": ["Our DFT code, r²SCAN single point (10 atoms, 98 k-points): 8 s on 4 vCPUs (Intel Xeon).", "Our DFT code, HSE06 single point with band energies (10 atoms, 4×4×4 k-mesh, bands at 2 k-points): 26 s on 16 vCPUs (Intel Xeon).", "Our DFT code, r²SCAN single point with band energies (10 atoms, 6×6×6 k-mesh, bands at 4 k-points): 10 s on 4 vCPUs (Intel Xeon).", "Our DFT code, r²SCAN DFPT Γ-point phonons, permittivity and Born charges with their ground state (10 atoms, 98 k-points, further k-points of its own for the field's response): 26 s on 16 vCPUs (Intel Xeon).", "pydefect, finite-size charge corrections, 16 runs: 2 to 3 s each on 4 vCPUs (AMD EPYC), summing to 38 s.", "Its runs, timed or not, include those on the perfect crystal, and any on an element, but not those behind its hull of competing phases."]}}